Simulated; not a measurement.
{"formula": "Cs5PbS4", "space_group": "Pmmn", "property": "relaxed structure and formation energy", "method": {"name": "r²SCAN+rVV10", "program": "our DFT code"}, "notes": ["A learned potential took the relaxation's first steps, and DFT finished it. No distortion of lower symmetry was looked for, except any that an order of spins or orbitals brings, so the crystal may be unstable against one.", "The values with spin–orbit coupling rest on a further run, with no atom moved and the spins started along c. All the others leave it out. In our tests on six compounds, our DFT code and VASP differed by 0.01 eV per atom on average in the coupling's effect on the formation energy.", "Without spin–orbit coupling, which lowers free atoms of Tl, Pb, Bi and Po, the cohesive energy is too high.", "A label such as Cs1 counts that element's sites, in the structure's order.", "The formation energy is relative to bcc Cs, fcc Pb and orthorhombic S₈.", "Our list of phases has no other structure of this formula, so none was compared.", "Its gap is called direct or indirect in the zone of the magnetic cell, which is twice as large as the crystal's primitive cell and folds its bands.", "Without spin–orbit coupling, the gap in r²SCAN+rVV10 of a compound of Pb, Bi or Po can be far wider than the real one, as it is in PbTe and Bi₂Te₃.", "r²SCAN+rVV10 can choose the wrong magnetic order, or give one to a crystal that really has none."], "caution": "Some of these results are doubtful; see the notes after them.", "values": {"formation_energy_eV_per_atom": -1.086, "energy_above_hull_meV_per_atom": 101, "cohesive_energy_eV_per_atom": 3.02, "band_gap_eV": 0.38, "gap_is_direct": false, "least_direct_gap_eV": 0.39, "density_g_per_cm3": 3.78, "volume_Å3_per_atom": 43.96, "magnetic_order": "antiferromagnetic", "kind_of_order_is_decided_in_this_method": true, "net_moment_μB_per_formula_unit": 0.0, "formation_energy_with_spin_orbit_eV_per_atom": -1.069, "band_gap_with_spin_orbit_eV": 0.38, "dimensions_of_bonding": 3, "is_polar": false, "nearest_neighbours_Å": {"Pb–S": 2.69, "Cs–S": 3.41}, "neighbours": {"Cs1": "4 S (2 at 3.42 and 2 at 3.43 Å) [CsS₄ tetrahedron, angles 103 to 130°]", "Cs2": "4 S at 3.41 to 3.50 Å [CsS₄, with angles of 79 to 130°]", "Pb": "4 S (2 at 2.69 and 2 at 2.70 Å) [PbS₄ tetrahedron, angles 107 to 115°]", "S1": "1 Pb at 2.69 Å and 5 Cs (2 at 3.41, 1 at 3.42 and 2 at 3.44 Å)", "S2": "1 Pb at 2.70 Å and 5 Cs (1 at 3.43, 2 at 3.46 and 2 at 3.50 Å)"}, "lowest_mixture_of_other_formulas": [{"formula": "Cs9Pb2S7", "space_group": "P2_1", "share_of_atoms": 0.9, "formation_energy_eV_per_atom": -1.19, "structure_is_by_analogy": true}, {"formula": "Cs2S2", "space_group": "Pbam", "share_of_atoms": 0.1, "formation_energy_eV_per_atom": -1.16, "structure_is_by_analogy": true}], "energy_above_that_mixture_meV_per_atom": 101}, "structure": {"origin_choice": 2, "cell": {"a": 9.93, "b": 10.669, "c": 8.299}, "sites": [["Cs", "2a", 0.25, 0.25, 0.1367], ["Cs", "8g", 0.0148, 0.5567, 0.2666], ["Pb", "2b", 0.25, 0.75, 0.7821], ["S", "4e", 0.25, 0.5404, 0.9624], ["S", "4f", 0.5214, 0.25, 0.3931]], "relaxed_in": "r²SCAN+rVV10", "before_relaxation": {"source": "a calculated one from the Alexandria database", "space_group": "Pmmn", "origin_choice": 2, "cell": {"a": 10.37, "b": 10.811, "c": 8.294}, "sites": [["Cs", "2a", 0.25, 0.25, 0.1553], ["Cs", "8g", 0.0095, 0.5552, 0.2617], ["Pb", "2b", 0.25, 0.75, 0.7877], ["S", "4e", 0.25, 0.5368, 0.9672], ["S", "4f", 0.5285, 0.25, 0.3901]]}}, "notes_on_the_results": {"notes": ["The hull is built from a list of measured and predicted phases of these elements, in the same method. Most of those were relaxed by a learned potential and then loosely by DFT, which in a few left the potential's cell as it was. Unlike the crystal, the competing phases and elements weren't searched for opposed orders of spins that no one atom holds, which could lower some of them.", "The Cs₂S₂ in the mixture lies 13 meV per atom below a measured form, which is in space group Immm (COD 1529661).", "Each spin is spread over several atoms or lies between them. The spin density's absolute value adds up to 1.06 μB per formula unit, and the moments within atomic spheres, without their signs, to 0.65. The state that counts as parallel spins has a net moment of 0.97 μB per formula unit.", "Spin–orbit coupling changes the gap by at most a third, and on average narrows the direct gaps by under a third of the least one, so the bands are taken not to be inverted by it. Its band edges weren't searched for again with spin–orbit coupling, so its gap with that may be too wide."], "on_the_method": {"known_error": "On compounds with a large volume per atom in our tests, it missed measured formation enthalpies by 0.06 eV per atom and volumes by 1.7% on average. Its competing phases and elements may have used any of our builds. Put on one zero, their energies agreed within 0.13 meV per atom in nine of ten, but about one magnetic run in fifty ended in another state."}}, "run_times": {"relaxation_and_ground_state": ["The learned potential PET-MAD, first guess at the structure, which DFT may not use (20 atoms): 11 s on 4 vCPUs (Intel Xeon).", "Our DFT code, r²SCAN+rVV10 single point, 9 runs: from 27 s (20 atoms, 54 k-points, light settings) to 1.9 min (40 atoms, 24 k-points, spin-polarised, light settings) on 4 vCPUs, summing to 9.8 min.", "Our DFT code, r²SCAN+rVV10 single point (40 atoms, 24 k-points, spin-polarised, light settings): 4 s on one H100 GPU.", "Our DFT code, r²SCAN+rVV10 relaxation, 2 runs (20 atoms, spin-polarised): 4 s (120 k-points, 2 steps) and 6 s (54 k-points, 7 steps) on one H100 GPU.", "Our DFT code, r²SCAN+rVV10 relaxation (20 atoms, 54 k-points, 5 steps): 1.9 min on 4 vCPUs (Intel Xeon Platinum 8223CL).", "Our DFT code, r²SCAN+rVV10 relaxation (20 atoms, 120 k-points, 2 steps): 13 s on 16 vCPUs (AMD EPYC).", "Our DFT code, r²SCAN+rVV10 single point, 21 runs (spin-polarised): from 14 s (20 atoms, 24 k-points, light settings) to 3.0 min (40 atoms, 4×4×4 k-mesh) on 16 vCPUs (Intel Xeon), summing to 20 min.", "Our DFT code, r²SCAN+rVV10 relaxation (40 atoms, 4×4×4 k-mesh, spin-polarised, 4 steps): 3.8 min on 16 vCPUs (Intel Xeon).", "Our DFT code, r²SCAN+rVV10 single point with band energies, 4 runs (40 atoms, spin-polarised): from 3.1 min (2×2×2 k-mesh, bands at 12 k-points) to 4.4 min (4×4×4 k-mesh, bands at 15 k-points) on 16 vCPUs (Intel Xeon), summing to 15 min.", "Our DFT code, r²SCAN+rVV10+SOC single point with band energies (40 atoms, 2×2×2 k-mesh, bands at 12 k-points): 27 min on 16 vCPUs (Intel Xeon).", "Together these used 18 vCPU-hours and 14 s of an H100."]}}